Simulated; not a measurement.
{"formula": "BaCaBiSbO6", "space_group": "P222", "property": "Mössbauer parameters", "of": {"nucleus": "121Sb"}, "method": {"name": "r²SCAN", "program": "dft", "known_error": "In our tests its isomer shifts missed 16 measured ones by 0.5 mm/s on average, and its quadrupole couplings missed 83 measured ones of various elements, three of them Sb's, by 10% in the median."}, "notes": ["The parameters are for atoms at rest. Velocities are for the γ ray of 37.13 keV. The coupling is eQVzz, for the ground level's tabulated quadrupole moment Q of −543 mb (Stone, IAEA, INDC(NDS)-0833, 2021).", "The isomer shift is against InSb, from the density at the nucleus by a straight line that is fitted to the measured shifts of 16 sites. In our tests that line put InSb itself at +0.47 mm/s, and not at zero. How well it ranks similar crystals hasn't been tested.", "Spin–orbit coupling is left out, which can move the gradients at and beside Bi and Sb. In our tests it moved some heavy elements' by next to nothing, and Bi's in Bi₂Se₃ by over half.", "Where the asymmetry is near 1, the signs and Vzz's axis say little.", "The remaining notes are on the crystal's structure and ground state.", "With spin–orbit coupling a gap in r²SCAN is usually too narrow, so it needn't be nearer the real one than the gap without."], "caution": "The crystal's structure or ground state is in some doubt; see the notes after the results.", "structure": {"cell": {"a": 8.358, "b": 8.411, "c": 8.45}, "sites": [["Ba", "1a", 0, 0, 0], ["Ba", "1b", 0.5, 0, 0], ["Ba", "1c", 0, 0.5, 0], ["Ba", "1h", 0.5, 0.5, 0.5], ["Ca", "1d", 0, 0, 0.5], ["Ca", "1e", 0.5, 0.5, 0], ["Ca", "1f", 0.5, 0, 0.5], ["Ca", "1g", 0, 0.5, 0.5], ["Bi", "4u", 0.2523, 0.2496, 0.7411], ["Sb", "4u", 0.2521, 0.2481, 0.2614], ["O", "4u", 0.0231, 0.1971, 0.3082], ["O", "4u", 0.1991, 0.4763, 0.3005], ["O", "4u", 0.2095, 0.2592, 0.0312], ["O", "4u", 0.3023, 0.0159, 0.2475], ["O", "4u", 0.3141, 0.2214, 0.4895], ["O", "4u", 0.4802, 0.3081, 0.2083]], "relaxed_in": "r²SCAN", "starting_structure": "a calculated one from the Materials Project"}, "values": {"sites": {"Sb": {"isomer_shift_mm_per_s": 7.64, "quadrupole_coupling_mm_per_s": 0.56, "Vzz_1e21_V_per_m2": -1.28, "asymmetry": 0.91, "Vzz_axis": "at 15° to its shortest bond (to O)"}}}, "ground_state": {"method": "r²SCAN", "program": "dft", "energy_above_hull_meV_per_atom": 66, "magnetic_order": "none"}, "notes_on_the_results": {"notes": ["By Löwdin's projections, Sb's valence shell holds 0.98 s and 1.80 p electrons, of which the p orbital along the axis of Vzz holds 0.60 electrons, and the two across it 0.60 each on average. These counts move charge from anions to cations, so they compare only between sites with like neighbours, and to about 0.03 electron. In our tests an imbalance of under 0.2 electron followed the gradient poorly. In a few test crystals an s electron was worth about −19 mm/s of shift, and a p electron +1.", "The remaining notes are on the crystal's structure and ground state.", "The ground state's band edges weren't searched for again with spin–orbit coupling, so its gap with that may be too wide.", "Without spin–orbit coupling, a wide gap in r²SCAN of an oxide of Bi is typically within about 10% of the measured edge of absorption."]}, "run_times": {"this_property": ["r²SCAN single point with electric field gradients (40 atoms, 96 k-points): 19 s on 16 vCPUs (AMD EPYC).", "r²SCAN single point (40 atoms, 96 k-points): 63 s on 16 vCPUs (Intel Xeon).", "Together these used 22 vCPU-minutes."]}}